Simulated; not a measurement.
{"formula": "KInW2O8", "space_group": "P-3m1", "property": "effective masses", "method": {"name": "r²SCAN without spin–orbit coupling or phonons, as the bare bands' conductivity masses, averaged over each edge's carriers at 300 K", "program": "The DFT code and BoltzTraP2 26.3.1"}, "notes": ["A carrier's mass is the harmonic mean over directions.", "The distance to the next band is the least at one k-point, among the states within 0.1 eV of the edge.", "Spin–orbit coupling on its heavy atoms can change the masses markedly.", "Coordinates of k are in the reciprocal axes of the conventional cell.", "The remaining notes are on the crystal's structure and ground state.", "A real form can lie above another if it is made at high pressure or temperature. DFT can also misrank two forms, as r²SCAN puts rutile above anatase, and hcp Co above bcc.", "In a wide-gap oxide of Ti, V, Nb, Ta, Mo or W, the gap in r²SCAN is typically 0 to 15% below the measured edge of absorption, by our tests."], "caution": "Some of these results are doubtful; see the notes after them.", "structure": {"cell": {"a": 5.853, "c": 7.198}, "sites": [["K", "1a", 0, 0, 0], ["In", "1b", 0, 0, 0.5], ["W", "2d", "1/3", "2/3", 0.2409], ["O", "2d", "1/3", "2/3", 0.9996], ["O", "6i", 0.1659, 0.8341, 0.3187]], "relaxed_in": "r²SCAN", "starting_structure": "a measured one from the Crystallography Open Database"}, "values": {"electron_mass_mₑ": 4.4, "electron_masses_by_direction_mₑ": {"in the ab plane": 3.7, "along c": 6.6}, "electron_density_of_states_mass_mₑ": 11, "effective_density_of_conduction_states_at_300_K_per_cm3": 8.9e+20, "conduction_bottom_at": "near k = (0.39, 0, 0.39)", "distance_to_the_next_conduction_band_eV": 0.22, "hole_mass_mₑ": 3.6, "hole_masses_by_direction_mₑ": {"in the ab plane": 3.3, "along c": 4.5}, "hole_density_of_states_mass_mₑ": 9.5, "effective_density_of_valence_states_at_300_K_per_cm3": 7.4e+20, "valence_top_at": "M", "distance_to_the_next_valence_band_eV": 0.0}, "ground_state": {"method": "r²SCAN", "program": "dft", "energy_above_hull_meV_per_atom": 34, "magnetic_order": "none"}, "notes_on_the_results": {"notes": ["The remaining notes are on the crystal's structure and ground state.", "The crystal's relaxation began in space group P-3c1 with 24 atoms in the primitive cell, and ended within 0.03 Å of the higher symmetry of space group P-3m1.", "The crystal lies 34 meV per atom above another structure of this formula, one built by analogy in space group C2/c."], "on_the_method": {"known_error": "We have no test on bands as narrow as its electrons' and holes', whose masses depend strongly on the functional, and whose real carriers often hop as small polarons."}}, "run_times": {"this_property": ["r²SCAN single point with band energies, 2 runs (12 atoms, 4×4×4 k-mesh): 9 s (bands at 2 k-points) and 14 s (bands at 38 k-points) on 4 vCPUs (AMD EPYC).", "r²SCAN single point with band energies, 4 runs (12 atoms, 4×4×4 k-mesh): from 10 s (bands at 233 k-points) to 18 s (bands at 320 k-points) on 16 vCPUs (AMD EPYC), summing to 54 s.", "BoltzTraP2, band interpolation and Boltzmann transport (12 atoms, 9 bands, 490 irreducible k-points): 12 s on 4 vCPUs (AMD EPYC).", "Together these used 17 vCPU-minutes."]}}